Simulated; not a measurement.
{"formula": "MgSnTe2", "space_group": "R-3m", "property": "Seebeck coefficient against doping and temperature", "of": {"carriers": "electrons"}, "method": {"name": "Boltzmann equation at a constant relaxation time, on r²SCAN's bands with spin–orbit coupling and without rVV10", "program": "The DFT code and BoltzTraP2 26.3.1", "known_error": "In our tests on six undoped semimetals at 300 K, it had the wrong sign in four, and missed the measured coefficients by 9 to 177 μV/K. In later tests with the DFT code on ScAs and WSi₂, whose bands overlap by over 1 eV, it had the right signs, and missed their small coefficients by up to 7 μV/K. Our only test on a doped crystal whose bands overlap by over 0.1 eV in r²SCAN was Cu₃SbSe₄, which is really a semiconductor, and there it missed measured coefficients by up to 340 μV/K."}, "notes": ["BoltzTraP2 interpolated the bands from 636 k-points that symmetry leaves distinct, and misses further points near the edges by about 1 meV.", "Each mass is that of one parabolic band with as many electrons and the same conductivity or Seebeck coefficient. Those are of the electrons alone, and count the undoped crystal's own among them.", "The values without an axis are for grains of all orientations side by side.", "While one sign of carrier conducts, the coefficient depends on how the relaxation time changes with energy, and not on its length. The second set of values has scattering in proportion to the density of states, which in doped crystals missed measurements by more, nearly always falling short, and sometimes had the wrong sign. Among undoped semimetals it had the measured sign in CoSi, NbP, NbAs, TaAs and ScAs, but on r²SCAN's bands not in Fe₂VAl.", "Doping only moves the Fermi level in the static crystal's bands, which is crude at 10²¹ per cm³. Phonon drag and polarons are left out, and whether the crystal can be so doped or so heated isn't calculated."], "caution": "Some of these results are doubtful; see the notes after them.", "values": {"net_doping_per_cm3": [1e+18, 1e+19, 1e+20, 1e+21], "seebeck_coefficient_microvolt_per_K": {"300 K": [-65, -76, -98, -33], "600 K": [-95, -106, -144, -65], "900 K": [-105, -114, -158, -92]}, "seebeck_coefficient_with_scattering_by_density_of_states_microvolt_per_K": {"300 K": [16, 7, -34, -17], "600 K": [26, 21, -28, -35], "900 K": [22, 19, -14, -48]}, "seebeck_coefficient_by_axis_microvolt_per_K": {"a": {"300 K": [-61, -72, -94, -33], "600 K": [-82, -94, -138, -65], "900 K": [-86, -96, -148, -92]}, "c": {"300 K": [-72, -83, -103, -33], "600 K": [-115, -126, -153, -65], "900 K": [-136, -143, -173, -92]}}, "conductivity_over_relaxation_time_1e18_per_ohm_m_s": {"300 K": [5.5, 5.9, 14, 110], "600 K": [8.3, 8.8, 16, 110], "900 K": [12, 13, 18, 110]}, "conductivity_over_relaxation_time_by_axis_1e18_per_ohm_m_s": {"a": {"300 K": [5.1, 5.5, 13, 95], "600 K": [7.8, 8.1, 14, 94], "900 K": [12, 12, 17, 93]}, "c": {"300 K": [6.1, 6.7, 16, 140], "600 K": [9.4, 10, 19, 140], "900 K": [14, 14, 22, 130]}}, "undoped_seebeck_coefficient_microvolt_per_K": {"300 K": -63, "600 K": -93, "900 K": -104}, "undoped_seebeck_coefficient_with_scattering_by_density_of_states_microvolt_per_K": {"300 K": 17, "600 K": 27, "900 K": 23}, "undoped_seebeck_coefficient_by_axis_microvolt_per_K": {"a": {"300 K": -59, "600 K": -81, "900 K": -85}, "c": {"300 K": -70, "600 K": -114, "900 K": -136}}, "undoped_conductivity_over_relaxation_time_1e18_per_ohm_m_s": {"300 K": 5.4, "600 K": 8.3, "900 K": 12}, "undoped_conductivity_over_relaxation_time_by_axis_1e18_per_ohm_m_s": {"a": {"300 K": 5.1, "600 K": 7.8, "900 K": 12}, "c": {"300 K": 6.1, "600 K": 9.3, "900 K": 14}}, "undoped_carriers_of_each_sign_per_cm3": {"300 K": 2.3e+19, "600 K": 3.8e+19, "900 K": 6e+19}, "fermi_level_above_the_conduction_band_bottom_eV": {"300 K": [0.05, 0.05, 0.12, 0.38], "600 K": [0.02, 0.03, 0.1, 0.37], "900 K": [0.0, 0.0, 0.07, 0.36]}, "conductivity_mass_in_electron_masses": {"300 K": [0.21, 0.21, 0.22, 0.26], "600 K": [0.22, 0.23, 0.23, 0.26], "900 K": [0.24, 0.24, 0.24, 0.27]}, "seebeck_mass_in_electron_masses": {"300 K": [0.65, 0.67, 0.89, 1.1], "600 K": [0.86, 0.87, 0.95, 1.1], "900 K": [0.97, 0.97, 1.0, 1.1]}, "highest_power_factor_over_relaxation_time_1e10_W_per_m_K2_s": {"300 K": 16, "600 K": 51, "900 K": 93}, "doping_at_that_power_factor_per_cm3": {"300 K": 2e+20, "600 K": 4e+20, "900 K": 7e+20}, "seebeck_coefficient_at_that_power_factor_microvolt_per_K": {"300 K": -75, "600 K": -101, "900 K": -111}, "with_a_coefficient_of_at_least_100_microvolt_per_K": {"highest_power_factor_over_relaxation_time_1e10_W_per_m_K2_s": {"300 K": 11}, "doping_at_that_power_factor_per_cm3": {"300 K": 7e+19}, "seebeck_coefficient_at_that_power_factor_microvolt_per_K": {"300 K": -100}}, "overlap_of_these_bands_eV": 0.14}, "structure": {"cell": {"a": 4.354, "c": 21.33}, "sites": [["Mg", "3a", 0, 0, 0], ["Sn", "3b", 0, 0, 0.5], ["Te", "6c", 0, 0, 0.2569]], "relaxed_in": "r²SCAN+rVV10", "starting_structure": "a calculated one from the Alexandria database"}, "ground_state": {"method": "r²SCAN+rVV10", "program": "dft", "energy_above_hull_meV_per_atom": 54, "magnetic_order": "none"}, "notes_on_the_results": {"notes": ["The undoped crystal's own electrons and holes change the coefficient by 10 μV/K or more up to 10²⁰ per cm³ at 300 K, up to 10²⁰ at 600 K and up to 10²⁰ at 900 K, and the second set's often at heavier doping and lower temperature too. Those values hang on the overlap, and on giving electrons and holes the same relaxation time. r²SCAN can close a real gap. HSE06 gives these bands no gap.", "The bands have an overlap of 0.14 eV, against an overlap of 0.09 eV without spin–orbit coupling. A narrow gap or an overlap can change much with the method, and these results with it.", "Within 0.3 eV of their bottom, the conduction bands have minima at the zone-boundary point k = (0.5, 0, 0.5) (3 valleys) and at a point near k = (0.25, 0.25, 1.5) (6 valleys, 0.10 eV higher). Here k is in the reciprocal axes of the conventional cell. Valleys with a barrier of under 15 meV between them count as one.", "If the real crystal has a gap, even HSE06 may leave it too narrow or closed, since the structure was relaxed without one, which can move the bonds that set it.", "The undoped values hang on the overlap, and the coefficient above all on the assumption that electrons and holes have the same relaxation time. At 300, 600 and 900 K the two sets disagree even in its sign, so the bands alone don't settle it.", "The highest power factor is sought among the dopings of 10¹⁷ to 10²¹ per cm³ that give the coefficient the carriers' own sign, and leave the Fermi level within 0.5 eV of the overlap. At 300 K its coefficient is under 100 μV/K in size, so the carriers' own conduction of heat would leave a poor thermoelectric.", "The remaining notes are on the crystal's structure and ground state.", "The ground state's bands, in r²SCAN+rVV10, touch or overlap only slightly, and that functional can close a real gap."]}, "run_times": {"this_property": ["r²SCAN single point, 3 runs (4 atoms): from 8 s (392 k-points) to 12 s (2,048 k-points) on 4 vCPUs (Intel Xeon), summing to 31 s.", "r²SCAN single point with band energies, 2 runs (4 atoms, 500 k-points): 7 s (bands at 8 k-points) and 11 s (bands at 213 k-points) on 4 vCPUs (Intel Xeon).", "r²SCAN single point with band energies (4 atoms, 500 k-points, bands at 663 k-points): 12 s on 16 vCPUs (Intel Xeon).", "r²SCAN+SOC single point with band energies, 4 runs (4 atoms, 500 k-points): from 7 s (bands at 48 k-points) to 53 s (bands at 177 k-points) on 16 vCPUs (Intel Xeon), summing to 1.7 min.", "BoltzTraP2, band interpolation and Boltzmann transport (4 atoms, 2 bands, 636 irreducible k-points): 20 s on 4 vCPUs (AMD EPYC).", "BoltzTraP2, band interpolation and search for valleys (4 atoms, 2 bands, 636 irreducible k-points): 22 s on 4 vCPUs (AMD EPYC).", "Together these used 36 vCPU-minutes."]}}